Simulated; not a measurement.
{"material": "amorphous SiO₂/largely crystalline HfO₂ with an oxide layer of 75% W and 25% Ce", "family": "dipole layers between amorphous silica and largely crystalline hafnia", "design": {"dopant": "W", "codopant": "Ce", "share": 25}, "added_cations_1e14_per_cm2": {"Ce": 1.81, "W": 5.44}, "method": "Learned potentials made this structure. NEP89 quenched the two films, and PET-MAD relaxed them, and then, with every mass set to 25 u, melted the middle of the stack at 5000 K, held it at 3200 K for 4.5 ps, cooled it to 1400 K in 9 ps and then to 100 K, and relaxed it. r²SCAN at 500 eV (PAW, Γ point, dipole correction) then relaxed it for up to 12 steps, towards 0.12 eV/Å. Atoms tagged 0 stayed where the potentials put them, and those tagged 2 moved as one body. The undoped stacks' and crystalline oxides' values were calculated beforehand in the DFT code, with the same PAW files. A threshold shift is the vacuum step of a blank, which is the same stack with a layer of HfO₂, less this stack's.", "check_against_measurements": "This method missed its check: for six elements, differences between mean shifts were 0.32 V off, where 0.25 was allowed and predicting no change gives 0.44. That supports a large change's direction, and not its size. The other quantities are unchecked. No measured shift was compared for Ce. No measured shift was compared for W.", "limits": "There is no silicon channel, gate metal or fixed charge, and the layer was put at the interface by hand. The potentials have no explicit long-range electrostatics. PET-MAD's energies favour large dipoles more than r²SCAN's do, so it probably exaggerates differences between layers. The slab's free faces can set its gap. The melt's height is fixed by an assumed volume for each oxide, which the added thickness mostly repeats.", "note": "This is one small glass. Its step scatters from glass to glass by 0.6 to 1.2 V, depending on the layer, so only the mean of many is a prediction. A state's shares are as the DFT code divides it among the atoms, and another division would give other shares.", "zero_of_the_shifts": "The blank only adds HfO₂ to HfO₂, which should shift nothing, yet its vacuum step lies 0.26 ± 0.05 V from that of the stack with no layer, for an unknown cause. So the zero of these shifts is unsure by about that much, and those from the blank were mostly more negative than the measured ones.", "threshold_shift_of_all_cells_V": {"mean": -0.38, "standard_error": 0.066, "cells": 123, "mean_from_the_stack_with_no_layer": -0.108}, "r2SCAN": {"vacuum_step_hafnia_less_silica_eV": -0.295, "slab_gap_eV": 0.691, "highest_filled_state_shares": {"Si": 0.0, "O": 0.96, "Hf": 0.04, "W": 0.0, "Ce": 0.0}, "lowest_empty_state_shares": {"Si": 0.0, "O": 0.03, "Hf": 0.0, "W": 0.0, "Ce": 0.96}, "threshold_shift_V": -1.077, "largest_force_left_eV_per_angstrom": 0.119, "dopants": {"Ce": {"effective_coordination_number": 5.47, "oxygen_bond_angstrom": 2.279, "share_of_its_oxygens_on_Si": 0.27, "share_of_its_oxygens_on_Hf": 0.27}, "W": {"effective_coordination_number": 4.29, "oxygen_bond_angstrom": 1.823, "share_of_its_oxygens_on_Si": 0.07, "share_of_its_oxygens_on_Hf": 0.67}}, "Si_O_Si_bridges": 45, "oxygens_on_one_Si": 6, "O_O_bonds": 0}, "structure_from_the_learned_potentials": {"cell_angstrom": [10.5, 10.5, 30.0], "elements": "Si Si Si O Si O Si O O O O Si Si Si Si O O Si O Si Si O O Si O Si O O Si O O Si O Si O Si Si O Si Si Si O O O O O O O O Si O O O O Si O O O O O O O O O O O O O O O O O O Hf Hf O O O O O O O O O Hf O O O O O O O O Hf O O O Hf O Hf O O Hf O Hf Hf Hf O O O Hf O O Hf Hf O O Hf O O Hf Hf O O O Hf Hf O O Hf Hf O Hf O O O O Hf Hf O O Hf O O W O O O Ce O W O O W O O O O W O O Ce O O O O W O O W O O O O", "tags": "101111000111011101011101101001101000010001110000010101001001000001010111211112112111222122212111221211221122222222112222112121111211212112121221111111111111111111111111111111", "positions_angstrom": [[3.304, 7.59, 10.918], [4.583, 10.281, 5.932], [5.391, 5.676, 10.872], [1.77, 10.398, 11.578], [8.591, 9.243, 12.674], [8.548, 3.905, 9.862], [7.96, 3.932, 8.318], [3.571, 0.845, 5.174], [2.392, 4.998, 7.436], [4.125, 1.475, 11.264], [5.706, 6.549, 9.523], [8.216, 6.394, 11.558], [2.43, 1.911, 5.691], [3.224, 0.13, 10.89], [5.083, 2.511, 10.36], [2.787, 0.57, 9.415], [4.439, 0.126, 7.535], [3.438, 0.625, 15.608], [9.932, 1.533, 7.19], [9.293, 3.732, 11.311], [7.95, 1.219, 10.959], [4.299, 6.562, 11.686], [4.771, 2.489, 8.713], [0.879, 9.043, 11.431], [4.977, 4.089, 10.749], [3.667, 1.329, 8.336], [3.052, 6.785, 9.529], [2.744, 3.464, 5.263], [8.448, 7.494, 6.489], [8.134, 7.712, 12.478], [3.233, 6.663, 14.531], [3.612, 7.319, 6.219], [1.977, 0.422, 16.401], [7.721, 10.218, 5.75], [0.664, 5.128, 5.57], [2.115, 6.365, 8.268], [6.062, 6.389, 7.958], [8.607, 2.366, 11.911], [2.249, 4.91, 5.811], [8.604, 1.15, 8.044], [9.87, 1.815, 5.586], [2.264, 3.764, 14.12], [0.14, 8.717, 10.005], [8.749, 6.862, 10.092], [9.361, 3.34, 5.249], [0.924, 1.578, 5.122], [7.606, 2.42, 7.859], [9.434, 7.773, 7.767], [8.337, 8.736, 5.448], [9.999, 7.426, 9.219], [4.711, 6.505, 7.097], [6.523, 1.828, 10.542], [7.852, 10.403, 7.363], [7.849, 10.281, 11.683], [9.651, 4.77, 5.993], [9.295, 4.494, 7.565], [0.639, 6.31, 8.943], [6.132, 10.405, 5.405], [3.072, 6.178, 5.163], [9.183, 5.184, 12.028], [4.128, 8.732, 5.633], [7.008, 7.414, 7.183], [8.808, 6.131, 5.658], [6.715, 4.896, 7.947], [2.352, 7.602, 7.229], [10.219, 9.249, 12.532], [8.712, 0.802, 5.007], [1.882, 7.785, 11.696], [2.51, 1.845, 7.318], [8.858, 0.95, 9.627], [6.778, 5.693, 11.66], [0.377, 3.359, 11.676], [8.631, 1.664, 24.92], [6.001, 2.614, 16.036], [2.34, 9.623, 18.107], [4.378, 9.989, 16.316], [4.358, 8.587, 21.413], [8.6, 3.414, 22.965], [4.116, 8.896, 18.84], [1.292, 3.399, 19.356], [0.946, 8.65, 24.993], [3.872, 3.237, 19.24], [3.055, 8.031, 16.731], [4.507, 4.969, 21.404], [4.755, 5.152, 23.449], [8.634, 8.656, 24.929], [8.598, 10.403, 22.973], [0.5, 8.746, 17.475], [5.875, 3.405, 23.153], [3.385, 1.656, 24.932], [8.603, 6.914, 22.964], [5.15, 8.415, 14.428], [0.63, 6.908, 23.164], [2.807, 3.326, 20.939], [1.974, 9.39, 20.121], [9.487, 5.186, 21.244], [3.386, 8.647, 24.92], [7.344, 6.905, 24.546], [0.788, 0.749, 18.633], [10.01, 5.16, 23.451], [9.94, 1.778, 21.382], [3.804, 2.129, 16.096], [7.339, 3.41, 24.546], [3.351, 6.885, 22.972], [3.703, 10.402, 20.701], [2.242, 2.308, 17.931], [10.011, 8.655, 23.462], [3.345, 10.409, 22.975], [3.346, 3.396, 22.966], [3.384, 5.143, 24.926], [10.011, 1.657, 23.458], [0.944, 1.658, 24.988], [0.941, 5.158, 24.984], [7.342, 10.407, 24.554], [1.425, 5.372, 18.809], [2.374, 4.345, 17.144], [0.623, 3.407, 23.167], [2.095, 10.403, 24.563], [6.195, 8.653, 24.977], [0.624, 10.405, 23.18], [5.743, 2.475, 19.779], [3.689, 6.645, 20.854], [6.19, 5.156, 24.975], [3.372, 0.78, 18.743], [8.631, 5.164, 24.916], [8.632, 3.345, 20.868], [0.418, 0.216, 20.507], [4.6, 5.932, 16.905], [0.171, 6.911, 19.441], [2.094, 6.899, 24.556], [9.063, 7.17, 20.781], [2.054, 1.352, 21.059], [4.754, 1.657, 23.455], [8.33, 7.358, 18.842], [6.192, 1.662, 24.978], [7.404, 8.549, 21.248], [2.978, 6.619, 18.893], [4.762, 8.651, 23.453], [3.48, 4.878, 15.521], [5.87, 10.406, 23.169], [6.935, 3.977, 20.106], [2.095, 3.403, 24.554], [5.876, 6.902, 23.155], [5.456, 6.674, 19.569], [9.727, 7.393, 17.662], [9.014, 2.698, 18.898], [1.518, 8.63, 14.61], [8.743, 10.416, 19.801], [6.639, 9.546, 15.674], [10.006, 3.93, 14.301], [9.208, 2.185, 17.211], [5.193, 4.118, 15.062], [8.415, 9.72, 14.19], [4.791, 7.321, 18.071], [5.894, 0.048, 20.05], [0.349, 2.603, 16.725], [8.878, 0.475, 16.727], [6.276, 0.988, 15.025], [7.438, 10.335, 20.962], [4.506, 1.781, 21.336], [8.876, 8.076, 16.215], [0.002, 9.866, 15.29], [7.281, 1.732, 21.27], [2.051, 5.288, 20.811], [6.2, 8.116, 17.248], [3.919, 9.132, 10.84], [3.401, 8.434, 14.979], [0.49, 1.35, 14.05], [3.29, 10.372, 14.178], [0.722, 3.047, 13.53], [8.06, 3.115, 16.21], [10.417, 5.816, 17.199], [6.171, 2.063, 17.906], [10.105, 8.762, 21.362]]}, "structure_after_r2SCAN": {"cell_angstrom": [10.5, 10.5, 30.0], "elements": "Si Si Si O Si O Si O O O O Si Si Si Si O O Si O Si Si O O Si O Si O O Si O O Si O Si O Si Si O Si Si Si O O O O O O O O Si O O O O Si O O O O O O O O O O O O O O O O O O Hf Hf O O O O O O O O O Hf O O O O O O O O Hf O O O Hf O Hf O O Hf O Hf Hf Hf O O O Hf O O Hf Hf O O Hf O O Hf Hf O O O Hf Hf O O Hf Hf O Hf O O O O Hf Hf O O Hf O O W O O O Ce O W O O W O O O O W O O Ce O O O O W O O W O O O O", "tags": "101111000111011101011101101001101000010001110000010101001001000001010111211112112111222122212111221211221122222222112222112121111211212112121221111111111111111111111111111111", "positions_angstrom": [[3.309, 7.576, 10.92], [4.583, 10.281, 5.932], [5.406, 5.668, 10.872], [1.789, 10.391, 11.578], [8.621, 9.238, 12.71], [8.562, 3.897, 9.86], [7.96, 3.932, 8.318], [3.571, 0.845, 5.174], [2.392, 4.998, 7.436], [4.136, 1.463, 11.263], [5.708, 6.55, 9.521], [8.236, 6.392, 11.565], [2.43, 1.911, 5.691], [3.24, 0.119, 10.888], [5.095, 2.497, 10.36], [2.797, 0.557, 9.412], [4.439, 0.126, 7.535], [3.446, 0.586, 15.668], [9.932, 1.533, 7.19], [9.304, 3.723, 11.317], [7.956, 1.207, 10.966], [4.302, 6.543, 11.68], [4.771, 2.489, 8.713], [0.896, 9.038, 11.44], [5.009, 4.077, 10.746], [3.667, 1.329, 8.336], [3.05, 6.777, 9.528], [2.744, 3.464, 5.263], [8.448, 7.494, 6.489], [8.16, 7.71, 12.483], [3.218, 6.645, 14.566], [3.612, 7.319, 6.219], [1.998, 0.37, 16.466], [7.721, 10.218, 5.75], [0.664, 5.128, 5.57], [2.115, 6.365, 8.268], [6.062, 6.389, 7.958], [8.59, 2.37, 11.912], [2.249, 4.91, 5.811], [8.604, 1.15, 8.044], [9.87, 1.815, 5.586], [2.259, 3.751, 14.153], [0.164, 8.713, 10.005], [8.763, 6.86, 10.096], [9.361, 3.34, 5.249], [0.924, 1.578, 5.122], [7.606, 2.42, 7.859], [9.434, 7.773, 7.767], [8.337, 8.736, 5.448], [10.006, 7.429, 9.222], [4.711, 6.505, 7.097], [6.525, 1.79, 10.526], [7.852, 10.403, 7.363], [7.877, 10.283, 11.721], [9.651, 4.77, 5.993], [9.295, 4.494, 7.565], [0.638, 6.309, 8.934], [6.132, 10.405, 5.405], [3.072, 6.178, 5.163], [9.202, 5.179, 12.027], [4.128, 8.732, 5.633], [7.008, 7.414, 7.183], [8.808, 6.131, 5.658], [6.715, 4.896, 7.947], [2.352, 7.602, 7.229], [10.243, 9.248, 12.544], [8.712, 0.802, 5.007], [1.896, 7.778, 11.71], [2.51, 1.845, 7.318], [8.858, 0.938, 9.626], [6.796, 5.697, 11.651], [0.379, 3.33, 11.696], [8.584, 1.644, 24.998], [6.022, 2.586, 16.083], [2.316, 9.588, 18.198], [4.41, 9.967, 16.359], [4.327, 8.562, 21.487], [8.553, 3.395, 23.043], [4.106, 8.874, 18.903], [1.296, 3.368, 19.414], [0.899, 8.63, 25.071], [3.865, 3.204, 19.303], [3.063, 8.012, 16.778], [4.471, 4.947, 21.469], [4.708, 5.133, 23.528], [8.587, 8.637, 25.007], [8.551, 10.384, 23.051], [0.496, 8.702, 17.537], [5.828, 3.386, 23.231], [3.338, 1.637, 25.01], [8.556, 6.895, 23.042], [5.182, 8.367, 14.518], [0.583, 6.889, 23.242], [2.799, 3.299, 21.017], [1.955, 9.369, 20.202], [9.44, 5.159, 21.302], [3.339, 8.628, 24.998], [7.297, 6.886, 24.624], [0.784, 0.708, 18.696], [9.964, 5.141, 23.529], [9.899, 1.747, 21.452], [3.82, 2.087, 16.131], [7.292, 3.39, 24.624], [3.304, 6.866, 23.05], [3.68, 10.377, 20.792], [2.243, 2.288, 18.012], [9.964, 8.636, 23.54], [3.298, 10.39, 23.053], [3.299, 3.377, 23.044], [3.337, 5.124, 25.004], [9.964, 1.638, 23.536], [0.897, 1.639, 25.066], [0.894, 5.139, 25.062], [7.295, 10.388, 24.632], [1.423, 5.347, 18.88], [2.383, 4.318, 17.203], [0.576, 3.388, 23.245], [2.048, 10.384, 24.641], [6.148, 8.634, 25.055], [0.577, 10.386, 23.258], [5.719, 2.408, 19.821], [3.652, 6.62, 20.938], [6.143, 5.137, 25.053], [3.365, 0.744, 18.819], [8.584, 5.145, 24.994], [8.59, 3.316, 20.942], [0.394, 0.204, 20.582], [4.594, 5.922, 16.972], [0.16, 6.898, 19.5], [2.047, 6.88, 24.634], [9.039, 7.15, 20.858], [2.023, 1.33, 21.127], [4.707, 1.638, 23.533], [8.317, 7.324, 18.907], [6.145, 1.643, 25.057], [7.392, 8.521, 21.312], [2.956, 6.617, 18.954], [4.715, 8.632, 23.531], [3.482, 4.866, 15.591], [5.823, 10.387, 23.247], [6.915, 3.911, 20.105], [2.048, 3.384, 24.632], [5.829, 6.883, 23.233], [5.44, 6.652, 19.647], [9.713, 7.345, 17.738], [9.027, 2.657, 18.956], [1.501, 8.62, 14.695], [8.696, 10.393, 19.84], [6.666, 9.528, 15.784], [9.991, 3.898, 14.328], [9.218, 2.168, 17.265], [5.192, 4.104, 15.142], [8.438, 9.664, 14.238], [4.781, 7.298, 18.155], [5.874, 0.014, 20.127], [0.358, 2.574, 16.776], [8.914, 0.445, 16.743], [6.337, 0.96, 15.074], [7.426, 10.306, 21.042], [4.478, 1.773, 21.402], [8.896, 8.063, 16.282], [0.013, 9.841, 15.383], [7.251, 1.704, 21.338], [2.027, 5.263, 20.869], [6.202, 8.104, 17.335], [3.93, 9.116, 10.831], [3.428, 8.405, 15.041], [0.51, 1.331, 14.089], [3.298, 10.311, 14.239], [0.723, 3.03, 13.562], [8.07, 3.107, 16.268], [10.39, 5.765, 17.266], [6.166, 1.99, 17.934], [10.074, 8.741, 21.433]]}, "run_times": ["melt and quench of 2 cells with the learned potential PET-MAD, 64 runs (174 atoms): 2,205 to 5,605 s each on 4 vCPUs (AMD EPYC, Intel Xeon).", "r²SCAN relaxation, 128 runs (174 atoms): 479 to 16,549 s each on 16 vCPUs (AMD EPYC, Intel Xeon).", "HSE06 single point, 4 runs (174 atoms): 662 to 1,140 s each on 16 vCPUs (AMD EPYC, Intel Xeon)."]}